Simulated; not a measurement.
{"formula": "TiPd3", "space_group": "P6_3/mmc", "property": "relaxed structure and ground state", "method": {"name": "r²SCAN", "program": "dft", "in_general": "The crystal is relaxed with density functional theory in a plane-wave PAW code, using r²SCAN, a meta-GGA functional, with spin. DFT starts from a learned potential's guess (PET-MAD or PET-OMat) where that lies near the starting structure, and from the starting structure too where the guess goes far. A few collinear magnetic orders are tried wherever a moment survives, and the relaxation keeps the starting symmetry unless such an order lowers it. All this is at 0 K, for perfectly ordered crystals, without zero-point energy, spin–orbit coupling, a Hubbard U or long-range dispersion forces."}, "structure": {"cell": {"a": 5.506, "c": 8.993}, "sites": [["Ti", "2a", 0, 0, 0], ["Ti", "2c", "1/3", "2/3", 0.25], ["Pd", "6g", 0.5, 0, 0], ["Pd", "6h", 0.8336, 0.6672, 0.25]], "relaxed_in": "r²SCAN", "starting_structure": "a calculated one from the Materials Project", "before_relaxation": {"space_group": "P6_3/mmc", "cell": {"a": 5.514, "c": 8.99}, "sites": [["Ti", "2a", 0, 0, 0], ["Ti", "2c", "1/3", "2/3", 0.25], ["Pd", "6g", 0.5, 0, 0], ["Pd", "6h", 0.8335, 0.667, 0.25]]}}, "values": {"volume_Å3_per_atom": 14.76, "density_g_per_cm3": 10.33, "formation_energy_eV_per_atom": -0.658, "cohesive_energy_eV_per_atom": 4.9, "band_gap_eV": 0.0, "magnetic_order": "none"}, "notes_on_the_results": {"notes": ["Relaxed TiPd₃: space group P6_3/mmc, 16 atoms in the primitive cell, 14.76 Å³ per atom, 10.33 g/cm³", "Neighbours: Ti1 has 12 Pd at 2.75 Å [cuboctahedron]. Ti2 has 12 Pd at 2.75 Å [anticuboctahedron]. Pd1 has 8 Pd at 2.75 Å and 4 Ti at 2.75 Å [cuboctahedron]. Pd2 has 8 Pd (6 at 2.75 and 2 at 2.76 Å) and 4 Ti at 2.75 Å [anticuboctahedron]. The shortest Ti–Ti distance is 3.89 Å.", "Formation energy: −0.658 eV per atom, from ω-Ti (space group P6/mmm, lower in r²SCAN than its usual form) and fcc Pd (space group Fm-3m, ferromagnetic in r²SCAN, unlike the real metal; the moments lower it by about 10 meV per atom).", "Magnetism: no moments. No lower state came from starting with parallel spins.", "Band gap (r²SCAN): none, so it is a metal. The density of states at the Fermi level, averaged over about 0.1 eV, is 0.31 per eV per atom."]}, "run_times": {"this_calculation": ["r²SCAN single point, 5 runs (16 atoms): from 15 s (196 k-points, light settings) to 30 s (486 k-points) on 4 vCPUs (AMD EPYC), summing to 1.8 min.", "r²SCAN relaxation (16 atoms, 245 k-points, 5 steps): 10 s on 16 vCPUs (AMD EPYC).", "r²SCAN single point with band energies (16 atoms, 245 k-points, bands at 95 k-points): 14 s on 16 vCPUs (AMD EPYC).", "Together these used 14 vCPU-minutes."]}}